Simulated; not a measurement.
{"formula": "Ir2CuZn", "space_group": "C2/m", "property": "electric field gradients and quadrupole couplings", "method": {"name": "r²SCAN", "program": "dft", "known_error": "These runs use's own PAW data, which differ from the ground state's."}, "notes": ["The gradients are for atoms at rest. Vzz is the tensor's principal value of largest size. A coupling is the size of eQVzz/h, for the isotope's tabulated quadrupole moment Q (Stone, IAEA, INDC(NDS)-0833, 2021).", "Spin–orbit coupling is left out, which can move the gradients at and beside Ir. In our tests it moved some heavy elements' by next to nothing, and Bi's in Bi₂Se₃ by over half."], "caution": "Some of these results are doubtful; see the notes after them.", "structure": {"cell": {"a": 8.576, "b": 2.723, "c": 4.7, "beta": 100.86}, "sites": [["Ir", "4i", 0.2489, 0, 0.7519], ["Cu", "2a", 0, 0, 0], ["Zn", "2d", 0, 0.5, 0.5]], "relaxed_in": "r²SCAN", "starting_structure": "a calculated one from the Alexandria database"}, "values": {"sites": {"Ir": {"Vzz_1e21_V_per_m2": 6.67, "asymmetry": 0.05, "Vzz_axis": "at 36° to its shortest bond (to Cu)", "isotope": "191Ir", "quadrupole_coupling_size_MHz": 132, "highest_NQR_line_MHz": 65.8}, "Cu": {"Vzz_1e21_V_per_m2": -4.08, "asymmetry": 0.28, "isotope": "63Cu", "quadrupole_coupling_size_MHz": 21.7, "highest_NQR_line_MHz": 11.0}, "Zn": {"Vzz_1e21_V_per_m2": -6.94, "asymmetry": 0.05, "isotope": "67Zn", "quadrupole_coupling_size_MHz": 20.5, "highest_NQR_line_MHz": 6.13}}}, "ground_state": {"method": "r²SCAN", "program": "dft", "energy_above_hull_meV_per_atom": 56, "magnetic_order": "none"}, "notes_on_the_results": {"notes": ["By Löwdin's projections in the DFT code, Ir's d orbitals hold 8.15 electrons, and dxy + dx²−y² − (dxz + dyz)/2 − dz² is −0.42, with z along the axis of Vzz. These counts move charge from anions to cations, so they compare only between sites with like neighbours, and to about 0.03 electron. A positive imbalance makes Vzz more positive, but uneven p orbitals, which aren't counted, often outweigh it.", "The gradient at Ir is less sure than the known error says.", "At Cu and Zn, a coarser mesh of k-points may change the gradient by up to a quarter, or by 0.04 × 10²¹ V/m² where it is small.", "The remaining notes are on the crystal's structure and ground state.", "Spin–orbit coupling takes the ground state's density of states at the Fermi level from 0.86 to 0.61 per eV per atom. So large a change may come from a sharp peak, and is then unreliable."]}, "run_times": {"this_property": ["r²SCAN single point with electric field gradients (4 atoms, 20,280 k-points): 59 s on 16 vCPUs (Intel Xeon).", "r²SCAN single point with electric field gradients on a coarser k-mesh as a check (4 atoms, 7,680 k-points): 67 s on 4 vCPUs (Intel Xeon).", "r²SCAN single point (4 atoms, 3,960 k-points): 18 s on 16 vCPUs (AMD EPYC).", "Together these used 25 vCPU-minutes."]}}